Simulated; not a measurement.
{"formula": "NaBePO4", "space_group": "P2_1/c", "property": "the electronic and static permittivities, Born charges and optical vibrations at Γ", "method": {"name": "the dielectric response, starting from the crystal as relaxed in RPBE", "program": "our DFT code", "run_in": "RPBE", "as_run": ["Our DFT code calculated the response to a field and the vibrations at Γ by perturbation theory in RPBE, for the relaxed crystal."], "by_quantity": ["birefringence: RPBE, of the electrons alone, at long wavelengths; in size", "refractive index: RPBE, of the electrons alone, at long wavelengths"], "in_general": "Perturbation theory gives the electronic permittivity and, except in most magnets, the Born charges. Where it can't take the ground state's functional, another stands in. Harmonic vibrations give the ions' part. Against measurements, r²SCAN's electronic permittivity was typically 5% off (HSE06's 2%), at worst 31% high or 66% low, and the top frequency 3%. Across 120 crystals, r²SCAN's static permittivity was typically 4% off below 20, and 21% above. Our DFT code gives the electrons' response and force constants. A repeat uses VASP. Our own scripts take slopes where runs give only forces or Berry phases, impose symmetry and sum rules, find the modes, and apply Gonze and Lee's formulas."}, "notes": ["Our DFT code calculated the response to a field and the vibrations at Γ by perturbation theory in RPBE, for the relaxed crystal."], "values": {"electronic_permittivity": 2.47, "static_permittivity": 7.6, "refractive_index": 1.572, "birefringence": 0.01, "lowest_optical_vibration_at_Γ_in_cm⁻¹": 65, "highest_vibration_at_Γ_without_the_longitudinal_shift_in_cm⁻¹": 1110, "highest_vibration_at_Γ_with_the_longitudinal_shift_in_cm⁻¹": 1119}, "structure": {"cell": {"a": 8.352, "b": 8.028, "c": 16.773, "beta": 119.75}, "sites": [["Na", "4e", 0.0033, -0.0019, 0.2497], ["Na", "4e", 0.296, 0.0295, 0.0689], ["Na", "4e", 0.3586, 0.0253, 0.5865], ["Be", "4e", 0.0153, 0.1696, 0.4185], ["Be", "4e", 0.3212, 0.1701, 0.2416], ["Be", "4e", 0.3405, 0.6694, 0.4097], ["P", "4e", 0.0232, 0.7077, 0.9188], ["P", "4e", 0.3201, 0.7116, 0.7387], ["P", "4e", 0.3393, 0.2082, 0.9091], ["O", "4e", 0.067, 0.2471, 0.5209], ["O", "4e", 0.0942, 0.5247, 0.9337], ["O", "4e", 0.1209, 0.2333, 0.6846], ["O", "4e", 0.1304, 0.2249, 0.8786], ["O", "4e", 0.1912, 0.6738, 0.4472], ["O", "4e", 0.2085, 0.6721, 0.1544], ["O", "4e", 0.2554, 0.7325, 0.8109], ["O", "4e", 0.2822, 0.5274, 0.7046], ["O", "4e", 0.3778, 0.0265, 0.8911], ["O", "4e", 0.391, 0.1714, 0.3524], ["O", "4e", 0.4569, 0.2486, 0.5137], ["O", "4e", 0.4698, 0.2495, 0.2144]], "relaxed_in": "RPBE", "starting_structure": "a measured one from the Crystallography Open Database"}, "notes_on_the_results": {"notes": ["Electronic permittivity ε∞, with the ions held: 2.45 along b, and from 2.47 to 2.48 in the plane of a and c, with a mean of 2.47. Well below the gap and above the vibrations, the mean gives a refractive index of 1.572, and the birefringence is 0.010.", "Born charges in e, as means over directions, with their range over an element's sites: Na +1.14 to +1.17, Be +2.01 to +2.06, P +3.32 to +3.37, O −1.67 to −1.61.", "Static permittivity, with the ions free and the cell held: 7.84 along b, and from 7.40 to 7.63 in the plane of a and c, with a mean of 7.63. Of the 5.16 that the ions add to the mean, 0.40 comes from the vibration at 98 cm⁻¹ (kinetic energy 78% Na and 15% O). The lowest vibration that adds 0.1 or more is at 68 cm⁻¹ (72% O, 14% Na and 12% P), and adds 0.15. The polar vibrations' mean frequency, weighted by what each adds and taken over inverse squares, is 144 cm⁻¹.", "Optical vibrations at Γ, without the longitudinal shift, run from 65 to 1110 cm⁻¹, and number 249. The lowest one's kinetic energy is 65% O, 18% P and 13% Na, and the highest one's 61% O and 38% P. With the field that a long polar wave brings, the highest frequency in any direction is 1119 cm⁻¹."]}, "run_times": {"this_calculation": ["Our DFT code, RPBE DFPT Γ-point phonons, permittivity and Born charges with their ground state (84 atoms, 12 k-points, further k-points of its own for the field's response): 6.8 min on 16 vCPUs (AMD EPYC)."]}}